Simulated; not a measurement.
{"formula": "Cs2MgTiS4", "space_group": "Fddd", "property": "Bader charges", "method": {"name": "r²SCAN+rVV10, with Bader's analysis of the density", "program": "our DFT code", "known_error": "In our tests on over 100 crystals, our DFT code's and VASP's mean charges of an element differed by 0.01 e in the median, and by about 0.3 e at most, in perchlorates, where our DFT code's match a calculation with all the electrons."}, "notes": ["A Bader charge is not an oxidation state: in a salt it's usually smaller, and in an alloy it also counts how the atoms share the space.", "Our own script averages the atoms' charges, and gives any maximum of the density on a bond between two like atoms of a non-metal or metalloid to those atoms.", "The remaining notes are on the crystal's structure and ground state.", "The gap in r²SCAN+rVV10 is typically 20 to 30% too narrow, by our tests."], "structure": {"origin_choice": 2, "cell": {"a": 5.964, "b": 13.817, "c": 24.51}, "sites": [["Cs", "16g", 0.125, 0.125, 0.3008], ["Mg", "8a", 0.125, 0.125, 0.125], ["Ti", "8b", 0.125, 0.125, 0.625], ["S", "32h", 0.1051, 0.2808, 0.8239]], "relaxed_in": "r²SCAN+rVV10", "starting_structure": "a calculated one from the Alexandria database"}, "values": {"mean_charges_e": {"Cs": 0.84, "Mg": 1.66, "Ti": 1.78, "S": -1.28}, "mean_basin_volumes_Å3": {"Cs": 40.0, "Mg": 6.0, "Ti": 10.1, "S": 39.1}}, "ground_state": {"method": "r²SCAN+rVV10", "program": "our DFT code", "energy_above_hull_meV_per_atom": 53, "magnetic_order": "none"}, "run_times": {"this_property": ["Our DFT code, r²SCAN+rVV10 single point with Bader charges (16 atoms, 80 k-points): 14 s on 16 vCPUs (Intel Xeon)."]}}